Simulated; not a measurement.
{"formula": "BaTeS3", "space_group": "Pnma", "property": "core-level shift in X-ray photoemission", "of": {"line": "Ba 3d", "reference": "barium, in space group 229"}, "method": {"name": "r²SCAN without spin–orbit coupling, with a core electron taken out of one atom in a supercell of 40 atoms, and the valence electrons relaxed (ΔSCF). Our own script subtracts the reference crystal's result", "program": "VASP 6.6.1, with our DFT code and pydefect 0.10.1 for a charged supercell's images", "known_error": "In our tests on 31 lines of mostly covalent crystals with a gap and no oxygen or halogen, it missed the measured shifts by 0.3 eV on average, usually too high, and by about 0.9 in diamond, AlN and ZnS, while in ionic oxides most shifts were about 1 eV too high."}, "notes": ["The hole leaves the supercell charged. The screening part includes a correction of +0.33 eV for its periodic images, with the electrons' permittivity of 5.8 to 6.2 that our DFT code gives in r²SCAN.", "Counted from the valence band's top, as the known error's measurements of such crystals are too, a shift tells as much of that top as of the atom's charge. Counted from the Fermi level, as most spectra are, the line would lie higher by up to that top's real distance from the conduction band. The top is r²SCAN's, whose error differs between kinds of state, so a small shift between two crystals with unlike tops may be the functional's.", "A positive shift is a higher binding energy than the reference's. The initial-state part is from the level's depth in the ground state, and the screening part is positive where the hole is screened less well than in the reference. Satellites, vibrations and surfaces are left out.", "The level's depth is from the crystal's own cell, and the screening part from two runs of the supercell with the same settings, with the hole and without. There the hole's atom is a species of its own, and the others may have softer PAW files.", "The reference was calculated at its measured structure.", "The remaining notes are on the crystal's structure and ground state.", "The gap in r²SCAN+rVV10 is typically 20 to 30% too narrow, by our tests."], "structure": {"cell": {"a": 7.435, "b": 6.912, "c": 10.981}, "sites": [["Ba", "4c", 0.245, 0.25, 0.0869], ["Te", "4c", 0.4767, 0.25, 0.7552], ["S", "4c", 0.1309, 0.25, 0.5556], ["S", "8d", 0.1232, 0.514, 0.8416]], "relaxed_in": "r²SCAN+rVV10", "starting_structure": "a calculated one from the Materials Project"}, "values": {"binding_energy_from_the_valence_band_top_eV": 779.68, "binding_energy_shift_eV": -0.82, "initial_state_part_eV": -2.31, "screening_part_eV": 1.5, "counted_from": "the valence band's top", "reference_counted_from": "the Fermi level"}, "ground_state": {"method": "r²SCAN+rVV10", "program": "our DFT code", "energy_above_hull_meV_per_atom": 0, "magnetic_order": "none"}, "run_times": {"this_property": ["Our DFT code, r²SCAN DFPT permittivity and Born charges with their ground state (20 atoms, 36 k-points, further k-points of its own for the field's response): 54 s on 16 vCPUs (AMD EPYC).", "pydefect, image-charge correction: 2 s on 4 vCPUs (AMD EPYC).", "Its runs, timed or not, include those on its reference."]}}